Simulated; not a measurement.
{"formula": "LaN", "space_group": "Fm-3m", "property": "relaxed structure and ground state", "method": {"name": "r²SCANh", "program": "dft", "in_general": "The crystal is relaxed with density functional theory in a plane-wave PAW code, using r²SCANh, a hybrid of r²SCAN with a tenth of exact exchange, with spin. DFT starts from a learned potential's guess (PET-MAD or PET-OMat) where that lies near the starting structure, and from the starting structure too where the guess goes far. A few collinear magnetic orders are tried wherever a moment survives, and the relaxation keeps the starting symmetry unless such an order lowers it. All this is at 0 K, for perfectly ordered crystals, without zero-point energy, spin–orbit coupling, a Hubbard U or long-range dispersion forces. Here r²SCAN relaxes each crystal first and searches its magnetic orders. r²SCANh then relaxes it again on a coarser k-mesh, and its energy is corrected to the usual mesh by the change that r²SCAN shows between the two. That leaves an error of about 2 meV per atom in an insulator, and up to 20 in a metal. Where both functionals give a crystal no moments and a gap of over 0.15 eV, and r²SCAN shows that the coarser mesh displaces its structure, that is corrected in the same way."}, "structure": {"cell": {"a": 5.3}, "sites": [["La", "4a", 0, 0, 0], ["N", "4b", 0.5, 0.5, 0.5]], "relaxed_in": "r²SCANh", "starting_structure": "a measured one from the Crystallography Open Database", "before_relaxation": {"space_group": "Fm-3m", "cell": {"a": 5.29}, "sites": [["La", "4a", 0, 0, 0], ["N", "4b", 0.5, 0.5, 0.5]]}}, "values": {"volume_Å3_per_atom": 18.61, "density_g_per_cm3": 6.82, "formation_energy_eV_per_atom": -1.54, "band_gap_eV": 0.75, "least_direct_gap_eV": 0.75, "magnetic_order": "none"}, "measured": ["Measured at an unlisted temperature: a = 5.290 Å (Monatshefte für Chemie 111, 1185, 1980; COD 1537959). The relaxed volume is 0.6% larger."], "notes_on_the_results": {"notes": ["Relaxed LaN: space group Fm-3m, 2 atoms in the primitive cell, 18.61 Å³ per atom, 6.82 g/cm³", "Neighbours: La has 6 N at 2.65 Å and 12 La at 3.75 Å [LaN₆ octahedron]. N has 6 La at 2.65 Å.", "Formation energy: −1.540 eV per atom, from double hcp La (space group P6_3/mmc) and N₂ molecules.", "Magnetism: no moments.", "r²SCAN had relaxed the crystal to 18.66 Å³ per atom.", "Band gap (r²SCANh): 0.75 eV, direct, at X. On this structure r²SCAN's gap is 0.19 eV, and direct."]}, "run_times": {"this_calculation": ["r²SCAN single point, 7 runs (2 atoms): from 1 s (6×6×6 k-mesh, spin-polarised) to 2 s (7×7×7 k-mesh, spin-polarised, light settings) on 4 vCPUs, summing to 9 s.", "r²SCAN relaxation (2 atoms, 14×14×14 k-mesh, 6 steps): 21 s on 4 vCPUs (Intel Xeon Platinum 8175M).", "r²SCANh relaxation (2 atoms, 6×6×6 k-mesh, 4 steps): 27 s on 16 vCPUs (Intel Xeon).", "r²SCAN single point with band energies, 2 runs (2 atoms, 9×9×9 k-mesh): 1 s (bands at 108 k-points) and 2 s (bands at 3 k-points) on 4 vCPUs.", "r²SCANh single point (2 atoms, 7×7×7 k-mesh): 3 s on 16 vCPUs (AMD EPYC).", "r²SCANh single point with band energies, 3 runs (2 atoms, 7×7×7 k-mesh): from 8 s to 12 s (both of those: bands at 1 k-point) on 16 vCPUs, summing to 30 s.", "Together these used 18 vCPU-minutes."]}}